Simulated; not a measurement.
{"property": "how strain changes a point defect's energies", "host": "bcc Nb", "formula": "Nb", "defect": "Mg on a site of Nb", "symbol": "Mg_Nb", "method": "Plane-wave PAW DFT, in a supercell of 128 sites with 6×6×6 k-points, Methfessel–Paxton smearing of 0.2 eV and the defect's own symmetry, at 0 K and without vibrations, dispersion or spin–orbit coupling. It started on that site and was rattled and relaxed, and no other site was searched. PBEsol relaxed the atoms to 0.005 eV/Å without strain, and to 0.01 at each strain of the series. r²SCAN and RPBE each moved the atoms again, without strain. Each method has its own lattice and elastic constants, and its cutoff's middle is 390 eV in PBEsol, 450 eV in r²SCAN and 390 eV in RPBE. Each relaxed cell was searched for lower electronic states of that symmetry. A strained one starts from the unstrained structure and magnetic order, so another form may come lower under strain. Dipoles come from the stress less the perfect supercell's, averaged over the defect's own symmetry.", "known_error": "On about 4×4×4 k-points the main method (PBEsol, or RPBE in Fe, Co and Ni) missed 63 measured volumes of solutes and vacancies in elemental metals by just over 25% of their mean size on average, with every clear sign right, which narrowly fails a mark that was set beforehand. It was worst in iron and for both vacancies that were checked, whose contractions came out about twice the measured ones. No compound was checked. The series' departures from straight lines depend on the k-mesh, and are unsure.", "definitions": "Strain and stress are positive in tension. The conventional cell's a lies along x and its b in the plane of x and y, and tensors are listed as xx, yy, zz, yz, xz and xy. The elastic dipole is minus the formation energy's slope in the strain, with the atoms' chemical potentials fixed. The relaxation volume is that energy's slope in the pressure, where 1 Å³ is 6.24 meV/GPa. It's the crystal's change of volume at a fixed number of sites. An atom's listed neighbours are only its nearest, and may leave out bonds that are over about a tenth longer. Under biaxial strain the crystal is a film on the named plane with a free face, and under uniaxial stress a bar along the named direction with free sides, both by linear elasticity.", "notes": ["PBEsol's C44 for niobium is about half the measured one.", "At some strains the program doubted the state or energy of the defect (unfinished search for lower states)."], "host_crystal": {"space_group": "Im-3m", "a_b_c_Å": {"PBEsol": [3.271, 3.271, 3.271], "r²SCAN": [3.303, 3.303, 3.303], "RPBE": [3.329, 3.329, 3.329]}, "volume_per_atom_Å3": {"PBEsol": 17.51, "r²SCAN": 18.02, "RPBE": 18.45}, "bulk_modulus_GPa": {"PBEsol": 182, "r²SCAN": 175, "RPBE": 163}, "elastic_constants_in_PBEsol_GPa": {"C11": 265, "C12": 141, "C44": 15}}, "structure_in_PBEsol": {"point_group_within_0.04_Å": "m-3m", "in_words": "One Mg has 8 Nb at 2.90 to 2.91 Å, and lies on a site of Nb, which in the perfect crystal has 8 neighbours at a mean 2.83 Å.", "nearest_atoms_Å": ["Mg 0.00 0.00 0.00", "Nb 1.68 1.68 -1.68", "Nb -1.68 -1.68 1.68", "Nb -1.68 -1.68 -1.68", "Nb -1.68 1.68 -1.68", "Nb 1.68 1.68 1.68", "Nb 1.68 -1.68 -1.68", "Nb 1.68 -1.68 1.68", "Nb -1.68 1.68 1.68"]}, "Bader_charges_and_volumes_in_PBEsol": "Mg +1.42 e and 6.1 Å³", "elastic_dipole_eV": {"PBEsol": [1.9, 1.9, 1.9, 0.0, 0.0, 0.0], "r²SCAN": [2.1, 2.1, 2.1, 0.0, 0.0, 0.0], "RPBE": [2.2, 2.2, 2.2, 0.0, 0.0, 0.0]}, "relaxation_volume_Å3": {"PBEsol": 1.7, "r²SCAN": 1.9, "RPBE": 2.2}, "slopes_of_the_formation_energy": {"meV_per_%_of_biaxial_strain": {"(1 1 0)": {"PBEsol": -9, "r²SCAN": -10, "RPBE": -11}}, "meV_per_%_of_strain_under_uniaxial_stress": {"[1 0 0]": {"PBEsol": -6, "r²SCAN": -6, "RPBE": -7}}}, "agreement_of_the_methods": "Each of the defect's volumes and slopes has 3 methods. Of the 2 that aren't close to zero, they agree on every sign, and their range is a median 22% of the largest size.", "series_in_PBEsol": {"hydrostatic_pressure": {"volume_change_%": [-1.5, 0.0, 1.5], "pressure_GPa": [2.82, 0.0, -2.65], "defect": {"change_in_formation_energy_meV": [25, 0, -32], "mean_distance_from_Mg_to_its_8_nearest_Nb_Å": [2.884, 2.906, 2.93]}}, "biaxial_strain_on_(1 1 0)": {"strain_%": [-2.0, -1.0, 0.0, 1.0, 2.0], "stress_GPa": [-2.98, -1.47, 0.0, 1.09, 1.8], "volume_change_per_unit_strain": 0.49, "defect": {"change_in_formation_energy_meV": [14, 6, 0, -12, -3], "mean_distance_from_Mg_to_its_8_nearest_Nb_Å": [2.886, 2.897, 2.906, 2.911, 2.914]}}, "uniaxial_stress_along_[1 0 0]": {"strain_%": [-1.0, 0.0, 1.0], "stress_GPa": [-1.64, 0.0, 1.69], "volume_change_per_unit_strain": 0.3, "defect": {"change_in_formation_energy_meV": [4, 0, -8], "mean_distance_from_Mg_to_its_8_nearest_Nb_Å": [2.901, 2.906, 2.91]}}}, "run_times": ["PBEsol relaxation, in the DFT code (128 atoms): 59 s on 32 vCPUs (AMD EPYC).", "PBEsol relaxation and search for lower states of the perfect supercell, in the DFT code (128 atoms): 96 s on 32 vCPUs (AMD EPYC).", "PBEsol relaxation and search for lower states, in the DFT code, in which at least one calculation stopped for want of memory (128 atoms): 1,040 s on 32 vCPUs (Intel Xeon).", "PBEsol relaxation and search for lower states, in the DFT code (128 atoms): 915 s on 32 vCPUs (AMD EPYC).", "PBEsol relaxations and searches for lower states under strain of the perfect supercell, in the DFT code, 3 runs (128 atoms): 195 to 1,196 s each on 32 vCPUs (AMD EPYC).", "PBEsol relaxations and searches for lower states under strain, in the DFT code, in which at least one calculation stopped for want of memory, 5 runs (128 atoms): 688 to 4,622 s each on 32 vCPUs (AMD EPYC, Intel Xeon).", "PBEsol relaxations and searches for lower states under strain, in the DFT code (128 atoms): 3,817 s on 32 vCPUs (Intel Xeon).", "r²SCAN relaxation and search for lower states of the perfect supercell, in the DFT code (128 atoms): 121 s on 32 vCPUs (AMD EPYC).", "r²SCAN relaxation and search for lower states, in the DFT code (128 atoms): 751 s on 32 vCPUs (AMD EPYC).", "RPBE relaxation and search for lower states of the perfect supercell, in the DFT code (128 atoms): 129 s on 32 vCPUs (AMD EPYC).", "RPBE relaxation and search for lower states, in the DFT code (128 atoms): 282 s on 32 vCPUs (Intel Xeon)."]}